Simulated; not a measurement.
{"formula": "Mg6GeO8", "space_group": "Fm-3m", "property": "point defect", "of": {"defect": "Al on Ge's site"}, "method": {"name": "r²SCAN supercell at one k-point, searched from several starting structures in PBEsol, relaxed in VASP, given its energies by single points in our DFT code, corrected for its size, and set against HSE06's band edges", "program": "VASP 6.6.1 for the supercells' structures, with our DFT code for their energies, our DFT code for the band edges and the permittivity, and pydefect 0.10.1 for the correction", "known_error": "Twenty-four acceptors' levels were 0.26 eV from measured ones on average, and mostly too deep, and localised holes were up to 0.8 eV too deep; formation energies were 0.5 eV off for Schottky and Frenkel pairs, nearly all in halides, and a like calculation of neutral oxygen vacancies was 0.8 eV off. All those tests but the oxygen vacancies' had VASP's energies for the supercells, and not our DFT code's. The cells weren't relaxed again in our DFT code, which would usually change the energies only slightly. A capture's relaxation and emission peak are more sensitive to that."}, "notes": ["Charges from +1 to −1 were calculated, in a supercell of 90 atoms whose images lie 10.3 Å apart. There, at one mean-value k-point, away from Γ, VASP relaxed eight defect structures with PBEsol, and then, with r²SCAN, the best at each charge that the defect held. A relaxation stops, often at its first step in the second functional, once it is predicted to gain under 4 meV more in the first or 8 meV in the second, and that gain is counted. One that runs out of steps may have up to 50 meV left. The size correction (after Kumagai and Oba) uses a static permittivity of 8.7.", "The remaining notes are on the crystal's structure and ground state.", "The gap in r²SCAN is typically 20 to 30% too narrow, by our tests."], "caution": "Some of these results are doubtful; see the notes after them.", "structure": {"cell": {"a": 8.386}, "sites": [["Mg", "24d", 0, 0.25, 0.25], ["Ge", "4a", 0, 0, 0], ["O", "8c", 0.25, 0.25, 0.25], ["O", "24e", 0.2274, 0, 0]], "relaxed_in": "r²SCAN", "starting_structure": "a calculated one from the Alexandria database"}, "values": {"host_band_gap_eV": 6.18, "stable_charges": [0, -1], "further_charges_may_be_stable": true, "transition_levels": [{"charges": "0/-1", "above_valence_band_eV": 1.82, "below_conduction_band_eV": 4.36, "kind": "hole localised at the defect"}], "formation_energy_with_fermi_level_at_valence_band_top_eV": {"+1": null, "0": 1.55, "-1": 3.37}, "formation_energy_with_fermi_level_in_mid_gap_eV": 0.28, "growth_for_these_energies": {"favours_the_defect": "most", "chemical_potentials_from_elements_at_0_K_eV": {"Al": -6.77, "Ge": -3.88}, "in_equilibrium_with": ["the phases into which the crystal would decompose, in its place", "O₂ gas at 1000 K and 1 bar", "solid MgO from the Materials Project", "solid MgAl₂O₄ from the Materials Project"]}, "unpaired_electrons": {"0": 1, "-1": 0}, "capture_of_a_carrier": {"charge_before": 0, "captures": "electron", "zero_phonon_line_eV": 4.36, "relaxation_energy_eV": 1.52, "mean_phonon_energy_meV": 63, "huang_rhys_factor": 23.9, "classical_barrier_to_nonradiative_capture_eV": 1.34, "emission_peak_if_radiative_eV": 2.85, "emission_width_at_300_K_eV": 0.8}}, "ground_state": {"method": "r²SCAN", "program": "our DFT code", "energy_above_hull_meV_per_atom": 11, "magnetic_order": "none"}, "notes_on_the_results": {"notes": ["Aligned by the mean electrostatic potential, HSE06's valence-band top lies 0.83 eV below r²SCAN's, and its conduction-band bottom 0.21 eV above r²SCAN's, whose gap is 5.15 eV with the supercell's settings. Unless it is said below, a deep level stays put while those edges move, so its depth changes by that edge's shift.", "The formation energies and levels are from single points in our DFT code with r²SCAN, at the same k-point, on the structures that VASP relaxed: the perfect cell's and the defect's at charges of +1, 0 and −1, and also as the trapped hole distorts it. The elements' energies are our DFT code's too, as the chemical potentials are. The structures, the spins, the orbitals that decide which states count and the relaxation that follows a capture are VASP's. So are r²SCAN's own gap and band edges above, and the energy by which the perfect crystal traps a carrier, which therefore compares only roughly with the energies here.", "At the level (0/−1) the hole is localised on a single O (one with 1 Al and 4 Mg neighbours). Its energy is taken from the orbital that it empties, in the distorted cell with that orbital filled, since r²SCAN would spread it out, and moves with the valence-band top from r²SCAN to HSE06. It isn't known whether the defect can turn positive, since no starting structure put a second hole into the first one's distortion.", "At a charge of −1, it has 6 O at 1.92 Å, where Ge had 6 O at 1.91 Å. At a charge of 0 the defect has the localised hole. 77% of its orbital is on one O. The O's bond to Al, of 1.92 Å, lengthens by 0.39 Å, and its 4 bonds to Mg, of 2.07 Å, lengthen by 0.08 Å. The O moves 0.24 Å relative to those neighbours.", "At a charge of +1 it or the atoms near it can rearrange, but the best such structure that was found didn't come out stable: it has 6 O at 1.79 to 1.91 Å, where Ge had 6 O at 1.91 Å, and lies 0.3 Å off the site.", "These energies put the crystal 11 meV per atom above its competing phases of other formulas, which is within the functional's error, so it is taken as level with them, which narrows the chemical potentials' range or fixes them.", "At a charge of 0 the defect can capture an electron from the conduction-band bottom, which frees 4.36 eV. The atoms then move, by 1.7 amu^½ Å in mass-weighted distance, and give 1.52 eV to phonons, so the emission peaks at 2.85 eV. Of that relaxation, 0.44 eV is the correction for the cell's size, mostly for the ions' polarisation beyond it. The motion and its forces are only those within the cell. By the forces that set off that motion, the phonons' mean energy is 63 meV, and so the Huang–Rhys factor is 24. That makes the band 0.73 eV wide at half its height in the cold, and 0.80 eV at 300 K. The two states' parabolas cross 1.3 eV up, which is the classical barrier to capture without light. Any error in HSE06's gap passes into these energies. Stiff modes rule the phonons' mean energy, so the Huang–Rhys factor is a lower bound. In our tests in GaN, this method's emission peaks were 0.15 to 0.9 eV too low.", "By this method a hole also traps itself in the perfect crystal, by 0.73 eV, so no more than the rest of its depth binds it to the defect.", "O₂ is taken as no richer than at 1000 K and 1 bar, and all else is at 0 K. With the Fermi level less than 2.82 eV below the conduction-band bottom its energy is below zero, so it would form until it had pushed the Fermi level back.", "Only the nearest neighbours are listed, so longer bonds may be left out. HSE06 often makes so wide a gap too narrow, by a few tenths of an eV or, in the widest, by over 2 eV, so levels may lie further from one edge or both than is given, and one just inside the true gap may be missed. The edges' error also passes into the formation energies of charged states, and of those with a shallow or localised carrier.", "With two or more holes, this defect may have a lower structure than the search found, since two O atoms can then bond, and not every pair was tried. So the values that this is likeliest to change aren't given, and the others are for the structures that were found."]}, "run_times": {"this_property": ["Our DFT code, r²SCAN single point, 6 runs: from 4 s (15 atoms, 4×4×4 k-mesh) to 97 s (90 atoms, 1 k-point, spin-polarised) on 4 vCPUs, summing to 4.0 min.", "Our DFT code, HSE06 single point with band energies (15 atoms, 4×4×4 k-mesh, bands at 1 k-point): 19 s on 16 vCPUs (AMD EPYC).", "Our DFT code, r²SCAN single point with band energies, 2 runs (15 atoms, 5×5×5 k-mesh): 4 s (bands at 4 k-points) and 7 s (bands at 16 k-points) on 4 vCPUs.", "Our DFT code, r²SCAN DFPT Γ-point phonons, permittivity and Born charges with their ground state (15 atoms, 4×4×4 k-mesh, further k-points of its own for the field's response): 16 s on 16 vCPUs (AMD EPYC).", "pydefect, finite-size charge corrections, 15 runs: 2 to 4 s each on 4 vCPUs (AMD EPYC), summing to 42 s.", "Its runs, timed or not, include those on the perfect crystal, and any on an element, but not those behind its hull of competing phases."]}}